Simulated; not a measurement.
{"property": "capture of carriers at a defect's level", "host": "β-Ga₂O₃", "formula": "Ga2O3", "space_group": "C2/m", "defect": "Fe on a site of Ga next to Zn on a site of Ga", "symbol": "Fe_Ga–Zn_Ga", "level": "(0/-1)", "lies_on": "site 1 of Ga's 2 kinds (4 O at a mean 1.84 Å in the crystal) and site 2 of Ga's 2 kinds (6 O at a mean 2.00 Å in the crystal)", "series": ["Capture at the levels of Fe_Ga–Zn_Ga in β-Ga₂O₃", "Capture at the (0/-1) level of Fe_Ga in β-Ga₂O₃, alone and with a neighbouring defect", "Capture at the (0/-1) level of Zn_Ga in β-Ga₂O₃, alone and with a neighbouring defect"], "method": "Every value is calculated by DFT, and not measured, in our plane-wave PAW DFT code. Each is under its method's name: the screened hybrid HSE06; DD-r²SCAN, which is r²SCAN with a share of 1/ε∞ = 0.265 of unscreened exact exchange; the middle-range hybrid HISS; or plain r²SCAN, whose gap is too narrow. The cell has 170 sites, on r²SCAN's lattice, with one mean-value k-point and smooth cutoffs centred on 510 eV (HSE06 and HISS) and 540 eV (DD-r²SCAN and r²SCAN). Each charge's start came from a search of many sites, shapes and spins in r²SCAN and HSE06, on an earlier build. HSE06 relaxed those starts. To find two states that a downhill path joins, one charge's structure is then given the other charge and relaxed. Each method relaxed both states at those spins, and followed each along the line through the minima, with closed shells kept unpolarised. Lower electronic states were searched for at both minima's structures, and not at the other points. The points take a looser SCF tolerance than the default, which moved a test's energy by under 0.2 meV. Where the carrier leaves its orbital on the defect, the difference of the two curves is extended as a straight line. Levels have Kumagai and Oba's correction (Phys. Rev. B 89, 195205), and count from that method's own band edges. The ions beyond the cell are added, as a second vibration that a point charge displaces, to the relaxation energies, Huang–Rhys factors, light, barriers and cross-sections. Cross-sections follow Alkauskas, Yan and Van de Walle (Phys. Rev. B 90, 075202), on each method's anharmonic curves. All take HSE06's electron–phonon coupling with the bands within 26 meV of the edge, uncorrected for the cell's charge, and a point charge's Sommerfeld factor at HSE06's harmonic mean mass. That analysis is by our own code. There is no spin–orbit coupling, dispersion term, vibrational entropy or narrowing of the gap by vibrations.", "lab_check": {"result": "This kind missed most of the marks that were set before it was compared with measurements. Only its levels passed. The figures are HSE06's, mostly for Si, Ge and GaN, and no gate oxide or silicon nitride was checked.", "levels": "Passed in HSE06 and DD-r²SCAN, and missed in the other two. 55 of 57 were found, and missed by 0.13 eV on average (10% of the gap), and by up to 0.67. DD-r²SCAN's missed by 0.13, HISS's by 0.18 and r²SCAN's by 0.28. Differences within a host missed by 0.14 eV, which is 90% of their mean size, though those over 0.2 eV had the right sign in 93% of pairs. The only three in oxides (Ga₂O₃ and ZnO) were all about 0.4 eV too shallow (34 to 71% of their depth). HSE06's gaps of GaN and AlN are 8% too narrow, and the other hybrids' 5 to 16% too wide. Oxides' gaps may be further off.", "relaxation_energies": "Missed. 20 were too large by 0.17 eV on average (53% of the measured mean), as an offset and not a factor, and the other hybrids' were larger still. In GaN about 0.07 eV of that comes from how the measured ones are defined. Changes within a host were good to 28%, and those over 0.1 eV had the right sign in 96% of pairs. Ten phonon energies were 37% too low, largely as they leave out the ions beyond the cell.", "light": "Missed. All 16 energies were too low, by 0.45 eV on average (17%; DD-r²SCAN's missed by 12% and HISS's by 11%) and by up to 1.3 in ZnO, though changes over 0.2 eV within a host all had the right sign. Ten widths in GaN were within 11% on average, but their order was unreliable.", "cross_sections": "Missed badly. 30 of 44 got a value. The 16 that release under three times their relaxation energy were off by a median factor of 10, and by up to 10⁵. The other 14 were off by a median factor of about 6,000, and by up to 10¹⁰ or more, nearly all too low, as were all 7 at attractive centres.", "barriers": "Missed. The cross-sections' own had a value for only 11, which missed by 0.02 eV on average, or as much as their size. Of the 16 classical barriers on the curves, 8 were under 0.1 eV, and the rest were 0.12 to 2.3 eV. So a high barrier or a small cross-section here doesn't show that the real capture is slow."}, "known_error": "A random sample, of 69 levels of 25 defects, was repeated in HSE06 in a cell about twice as large, at one k-point. In gaps over 2 eV the levels moved by 0.3% of the gap on average, the relaxation energies by 1.5% of their mean and the barriers by 5% of theirs. In narrower gaps those were 1.3%, 7% and 27%, the last mostly in a few cases. Cross-sections typically moved under twofold, but at worst by over 10⁵ (in Ge). By the later, fuller set of those repeats, about one in nine distances between the minima, and one in seven Huang–Rhys factors, moved by 10% or more. Searching 26 crossings in all coordinates changed their barriers by about 20% of their mean, and lowered 5 by over 0.1 eV. In a small cell, VASP's HSE06 repeated 172 sums of the two relaxation energies to 0.3% of their mean in the wider gaps, and to 0.5% in the narrower. In one more it ended in another electronic state, and was 55% higher. A barrier that rests on an extended curve is rough. Searching 61 defects again, with three times the random moves, found a lower state at 7 of their 183 stable charges (4%).", "definitions": "Q is the mass-weighted distance along the straight line from the higher charge's minimum (x = 0) to the lower's (x = 1). A charge's relaxation energy is its energy at the other's structure above its own minimum. Its phonon energy is from the cell's curvature along Q about that minimum, and its Huang–Rhys factor counts the phonons in its relaxation. A barrier on the curves is the least classical energy at which the two states meet, with the carrier at its band's edge. Tunnelling or a crossing off the line can make a real activation energy far lower, and a repulsive centre's field adds to it. Marcus's is (released − λ)²/4λ, for the mean relaxation energy λ, where the two are within twofold. A capture is inverted if it releases more than the final charge's relaxation energy. Light's energies are vertical ones, between the level and that band's edge. They're given where they lie in the gap and both charges keep the carrier on the defect, and don't show that it glows. A width is at half height, for a Gaussian. It takes one vibration along the line for all those in the cell, and so is narrower than they would give wherever soft and stiff ones both take part. A cross-section is for direct capture by many phonons alone, into one final structure, and is the coefficient over √(3kT/m), with the density-of-states mass. It leaves out capture through excited or hydrogen-like states, other vibrations, Auger capture and light, so a real one can be far larger. The carrier is taken to be in its band, though many oxides trap holes by themselves. A host's atom between the sites, with an empty site beside it, has sometimes just swung aside by about 1 Å, with its bonds whole. A small v is a vacancy.", "notes_with_values_in_HSE06_unless_they_name_another_method": ["In this host HSE06 traps a hole with no defect, about 0.24 eV from its band's edge. So a defect binds one only by as much as its level is deeper than that."], "band_gap_eV": {"HSE06": 4.21, "DD-r²SCAN": 5.54, "HISS": 5.39, "r²SCAN": 3.02}, "level_above_valence_band_eV": {"HSE06": 1.3, "DD-r²SCAN": 1.57, "HISS": 1.46, "r²SCAN": 1.12}, "distance_between_the_minima_u½Å": {"HSE06": 1.97, "DD-r²SCAN": 1.86, "HISS": 2.06, "r²SCAN": 1.88}, "longest_move_of_an_atom_Å": {"HSE06": 0.22, "DD-r²SCAN": 0.18, "HISS": 0.21, "r²SCAN": 0.21}, "part_of_each_relaxation_energy_from_ions_beyond_the_cell_eV": 0.3, "states": [{"charge": 0, "net_spin_μB": 4, "structure_in_HSE06": "One Zn lies on a 4-fold site of Ga, with 4 O at 1.90 to 2.03 Å. One Fe lies on a 6-fold site of Ga, with 6 O at 1.74 to 2.13 Å. Those two atoms are 3.37 Å apart.", "relaxation_energy_eV": {"HSE06": 0.94, "DD-r²SCAN": 0.88, "HISS": 1.0, "r²SCAN": 0.85}, "phonon_energy_meV": {"HSE06": 41, "DD-r²SCAN": 39, "HISS": 40, "r²SCAN": 41}, "Huang_Rhys_factor": {"HSE06": 19.0, "DD-r²SCAN": 19.0, "HISS": 21.0, "r²SCAN": 17.0}}, {"charge": -1, "net_spin_μB": 5, "structure_in_HSE06": "One Zn lies on a 4-fold site of Ga, with 4 O at 1.92 to 1.96 Å. One Fe lies on a 6-fold site of Ga, with 6 O at 1.88 to 2.17 Å. Those two atoms are 3.27 Å apart.", "relaxation_energy_eV": {"HSE06": 1.22, "DD-r²SCAN": 1.13, "HISS": 1.33, "r²SCAN": 1.08}, "phonon_energy_meV": {"HSE06": 44, "DD-r²SCAN": 45, "HISS": 44, "r²SCAN": 42}, "Huang_Rhys_factor": {"HSE06": 25.0, "DD-r²SCAN": 22.0, "HISS": 27.0, "r²SCAN": 23.0}}], "electron_capture": {"reaction": "Fe_Ga–Zn_Ga(0) + e⁻ → Fe_Ga–Zn_Ga(-1)", "centre": "neutral", "energy_released_eV": {"HSE06": 2.91, "DD-r²SCAN": 3.97, "HISS": 3.93, "r²SCAN": 1.9}, "Marcus's_barrier_eV": {"HSE06": 0.77, "DD-r²SCAN": 2.18, "HISS": 1.64, "r²SCAN": 0.23}, "emitted_light_eV": {"HSE06": 1.69, "DD-r²SCAN": 2.84, "HISS": 2.6, "r²SCAN": 0.82}, "its_width_at_0_K_eV": {"HSE06": 0.63, "DD-r²SCAN": 0.61, "HISS": 0.66, "r²SCAN": 0.59}, "absorbed_light_that_frees_the_carrier_eV": {"HSE06": 3.86, "DD-r²SCAN": 4.85, "HISS": 4.93, "r²SCAN": 2.75}, "direct_multiphonon_cross_section_at_300_K_cm²": {"HSE06": 2.8e-20, "DD-r²SCAN": "under 1e-24", "HISS": "under 1e-24", "r²SCAN": 5.8e-17}, "in_HSE06": {"coupling_eV_per_u½Å": 0.019, "coupling_taken_at": "Fe_Ga–Zn_Ga(-1)", "Sommerfeld_factor_at_300_K": 1.0, "coefficient_at_300_K_cm³_per_s": 6.2e-13, "cross_section_cm²": {"150 K": 5.1e-21, "450 K": 1.7e-19}, "its_activation_energy_near_300_K_eV": 0.1}}, "hole_capture": {"reaction": "Fe_Ga–Zn_Ga(-1) + h⁺ → Fe_Ga–Zn_Ga(0)", "centre": "attractive", "energy_released_eV": {"HSE06": 1.3, "DD-r²SCAN": 1.57, "HISS": 1.46, "r²SCAN": 1.12}, "barrier_rests_on_an_extended_curve_in": "HSE06, DD-r²SCAN, HISS and r²SCAN", "barrier_on_the_curves_eV": {"HSE06": 0.05, "HISS": 0.07, "r²SCAN": 0.03}, "Marcus's_barrier_eV": {"HSE06": 0.01, "DD-r²SCAN": 0.08, "HISS": 0.02, "r²SCAN": 0.01}, "emitted_light_eV": {"HSE06": 0.35, "DD-r²SCAN": 0.69, "HISS": 0.46, "r²SCAN": 0.27}, "its_width_at_0_K_eV": {"DD-r²SCAN": 0.47}, "absorbed_light_that_frees_the_carrier_eV": {"HSE06": 2.52, "DD-r²SCAN": 2.7, "HISS": 2.8, "r²SCAN": 2.2}, "doubts_on_the_cross_section": "A value over 1.1e-14 cm² passes what s-wave scattering allows at 300 K, so it only shows that the capture is very fast.", "direct_multiphonon_cross_section_at_300_K_cm²": {"HSE06": 2.4e-14, "DD-r²SCAN": 1.3e-15, "HISS": 1.4e-14, "r²SCAN": 3.3e-14}, "its_range_among_the_hybrids_in_decades": 1.3, "in_HSE06": {"coupling_eV_per_u½Å": 0.011, "coupling_taken_at": "Fe_Ga–Zn_Ga(0)", "Sommerfeld_factor_at_300_K": 28.0, "coefficient_at_300_K_cm³_per_s": 1.4e-07, "cross_section_cm²": {"150 K": 4e-14, "450 K": 1.9e-14}, "its_activation_energy_near_300_K_eV": -0.02}}, "agreement_between_methods": {"the_level_lies": {"in the gap's lower half": "HSE06, DD-r²SCAN, HISS and r²SCAN"}, "the_lower_barrier_on_the_curves_is": {"the hole's": "HSE06, DD-r²SCAN, HISS and r²SCAN"}, "the_electron's_capture_is": {"inverted": "HSE06, DD-r²SCAN, HISS and r²SCAN"}, "the_hole's_capture_is": {"inverted": "HSE06, DD-r²SCAN, HISS and r²SCAN"}, "range_of_λ_among_the_hybrids_as_percent_of_its_mean": 15}, "atoms_in_HSE06": {"orbital_that_takes_the_carrier": "By Löwdin's projections at x = 0.5 and one k-point, which can make like atoms differ, it has 31% on O1 (mostly p), 26% on Fe1 (mostly d), 11% on O7 (mostly p), 8% on O8 (mostly p) and 6% on O4 (mostly p), and 1% on the half of the atoms that is furthest from the defect.", "bonds_and_near_distances_that_change_most_Å_from_0_to_-1": ["O7–Fe1 1.965 → 2.170", "Ga1–O1 2.049 → 1.893", "O1–Fe1 1.743 → 1.883", "Ga2–O7 2.164 → 2.059", "O1–Zn1 2.027 → 1.927", "O8–Fe1 1.986 → 2.068"], "columns": "atom | place at x = 0, in Å from the defect's middle | move to x = 1, in Å | moments at x = 0 and 1, in μB | Bader charges likewise", "nearest_atoms": ["Zn1 | -0.07 0.75 -1.51 | 0.02 0.04 0.04 | 0.01 0.01 | 1.36 1.34", "Fe1 | 0.07 -0.75 1.51 | 0.01 0.03 -0.07 | 3.51 4.21 | 2.02 1.95", "O1 | 0.37 0.62 0.47 | 0.08 0.18 -0.07 | 0.07 0.20 | -1.06 -1.29", "O2 | -1.10 -0.82 -1.74 | 0.01 0.02 -0.01 | 0.00 0.00 | -1.33 -1.33", "O3 | -1.08 2.34 -1.71 | -0.02 0.03 -0.05 | 0.00 0.00 | -1.32 -1.33", "O4 | -1.82 -0.74 1.18 | -0.05 0.00 -0.02 | 0.08 0.10 | -1.26 -1.33", "O5 | 1.36 0.77 -2.82 | 0.00 0.01 -0.01 | 0.00 0.00 | -1.33 -1.33", "O6 | 0.41 -2.27 0.32 | 0.01 -0.02 -0.01 | 0.15 0.13 | -1.28 -1.33", "O7 | -0.10 -2.17 2.85 | 0.02 -0.13 0.07 | 0.00 0.06 | -1.27 -1.35", "O8 | 1.94 -0.74 2.16 | 0.05 -0.01 0.05 | 0.04 0.09 | -1.28 -1.35", "O9 | -0.10 0.81 2.96 | 0.01 0.00 -0.01 | 0.07 0.07 | -1.32 -1.35", "Ga1 | 0.05 2.32 1.57 | 0.03 -0.02 -0.08 | 0.01 0.01 | 2.05 2.04", "Ga2 | 0.08 -3.81 1.45 | -0.01 0.03 0.04 | 0.01 0.01 | 2.05 2.05"]}, "curves_in_HSE06": {"columns": "x | Q in u½Å | the cell's energy in eV above its own minimum, of Fe_Ga–Zn_Ga(0) | of Fe_Ga–Zn_Ga(-1). Brackets mark a point that the curve leaves out, as one charge's electrons are changing their state there or before it, and a dash one that wasn't obtained.", "points": ["-1.55 | -3.05 | 2.641 | (6.196)", "-1.19 | -2.34 | 1.434 | 4.944", "-0.82 | -1.62 | 0.630 | 3.294", "-0.44 | -0.86 | 0.163 | 1.972", "0.00 | 0.00 | 0.000 | 0.925", "0.25 | 0.49 | 0.047 | 0.512", "0.50 | 0.98 | 0.181 | 0.224", "0.75 | 1.47 | 0.387 | 0.055", "1.00 | 1.97 | 0.648 | 0.000", "1.40 | 2.74 | (1.065) | 0.136", "1.84 | 3.61 | – | 0.596", "2.29 | 4.50 | – | 1.398", "2.76 | 5.43 | – | 2.599"]}, "host_crystal": {"primitive_cell_Å": ["0.0000 3.0398 0.0000", "-1.3888 0.0000 5.6410", "6.1283 -1.5199 0.0022"], "supercell_matrix": [[-2, -2, -1], [-4, 1, 0], [1, -1, -2]], "nearest_image_Å": 12.6, "means_over_directions_in_r²SCAN": {"optical_permittivity": 3.78, "static_permittivity": 11.0, "mean_longitudinal_optical_phonon_meV": 80}, "masses_of_one_band_and_valley_in_HSE06": {"electron": {"density_of_states": 0.27, "harmonic_mean": 0.27}, "hole": {"density_of_states": 3.7, "harmonic_mean": 3.6}}}, "run_times": ["HSE06 relaxation and search for lower electronic states in our DFT code, 3 runs (170 atoms): 30 to 50 s each on one H100.", "HSE06 in our DFT code: both charges' relaxations, the points of both curves, and the searches for lower electronic states (170 atoms): 258 s on one H100.", "HSE06 relaxation of the perfect supercell, and band edges in the primitive cell, in our DFT code (170 atoms): 19 s on one H200.", "HSE06 electron–phonon couplings with the band edges in our DFT code (170 atoms): 223 s on one H100.", "DD-r²SCAN in our DFT code: both charges' relaxations, the points of both curves, and the searches for lower electronic states (170 atoms): 374 s on one H100.", "DD-r²SCAN relaxation of the perfect supercell, and band edges in the primitive cell, in our DFT code (170 atoms): 17 s on one H200.", "HISS in our DFT code: both charges' relaxations, the points of both curves, and the searches for lower electronic states (170 atoms): 350 s on one H100.", "HISS relaxation of the perfect supercell, and band edges in the primitive cell, in our DFT code (170 atoms): 51 s on one H200.", "r²SCAN in our DFT code: both charges' relaxations, the points of both curves, and the searches for lower electronic states (170 atoms): 1,681 s on 32 vCPUs (AMD EPYC 9755).", "r²SCAN relaxation of the perfect supercell, and band edges in the primitive cell, in our DFT code (170 atoms): 20 s on 32 vCPUs (AMD EPYC)."]}